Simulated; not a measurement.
{"formula": "Bi2MnPtO8", "space_group": "Cmmm", "property": "relaxed structure and formation energy", "method": {"name": "r²SCAN", "program": "dft", "known_error": "On oxides and halides in our tests, it missed measured formation enthalpies by 0.07 eV per atom and volumes by 1% on average. Its competing phases and elements may have used any of our builds. Put on one zero, their energies agreed within 0.13 meV per atom in nine of ten, but about one magnetic run in fifty ended in another state."}, "notes": ["A learned potential took the relaxation's first steps, and DFT finished it. No distortion of lower symmetry was looked for, except any that an order of spins or orbitals brings, so the crystal may be unstable against one.", "The values with spin–orbit coupling rest on a further run, with no atom moved and the spins started along c. All the others leave it out. In our tests on four compounds of Pb, formation energies lay 0.12 eV per atom below measured enthalpies on average without the coupling, and 0.03 below with it.", "The hull is built from a list of measured and predicted phases of these elements, in the same method. Most of those were relaxed by a learned potential and then loosely by DFT, which in a few left the potential's cell as it was.", "In our tests the cohesive energies of 22 transition metals missed by 0.4 eV per atom on average, and a compound carries its elements' errors in proportion.", "Without spin–orbit coupling, which lowers free atoms of Tl, Pb, Bi and Po, the cohesive energy is too high.", "The states at the Fermi level are averaged over about 0.1 eV.", "A label such as O1 counts that element's sites, in the structure's order.", "Our list of phases has no other structure of this formula, so none was compared.", "Without a U, r²SCAN can turn an insulating oxide or halide with moments into a metal.", "r²SCAN can give a metal moments that are too large, or that the real one lacks, and can choose the wrong order."], "structure": {"cell": {"a": 6.698, "b": 6.755, "c": 6.61}, "sites": [["Bi", "4k", 0, 0, 0.2471], ["Mn", "2b", 0.5, 0, 0], ["Pt", "2c", 0.5, 0, 0.5], ["O", "4g", 0.2157, 0, 0], ["O", "4h", 0.2053, 0, 0.5], ["O", "8n", 0, 0.3248, 0.2444]], "relaxed_in": "r²SCAN", "before_relaxation": {"source": "a calculated one from the Alexandria database", "space_group": "Cmmm", "cell": {"a": 6.754, "b": 6.809, "c": 6.824}, "sites": [["Bi", "4k", 0, 0, 0.2495], ["Mn", "2b", 0.5, 0, 0], ["Pt", "2c", 0.5, 0, 0.5], ["O", "4g", 0.207, 0, 0], ["O", "4h", 0.2047, 0, 0.5], ["O", "8n", 0, 0.3218, 0.2563]]}}, "values": {"formation_energy_eV_per_atom": -1.089, "energy_above_hull_meV_per_atom": 176, "cohesive_energy_eV_per_atom": 4.11, "band_gap_eV": 0.0, "states_at_fermi_level_per_eV_per_atom": 0.22, "unenhanced_sommerfeld_coefficient_mJ_per_K2_per_mol_of_atoms": 0.52, "density_g_per_cm3": 8.84, "volume_Å3_per_atom": 12.46, "magnetic_order": "antiferromagnetic", "kind_of_order_is_decided_in_this_method": true, "net_moment_μB_per_formula_unit": 0.0, "formation_energy_with_spin_orbit_eV_per_atom": -1.016, "band_gap_with_spin_orbit_eV": 0.0, "states_at_fermi_level_with_spin_orbit_per_eV_per_atom": 0.22, "dimensions_of_bonding": 3, "is_polar": false, "nearest_neighbours_Å": {"Mn–O": 1.9, "Pt–O": 1.97, "Bi–O": 2.16}, "neighbours": {"Bi": "6 O (2 at 2.16, 2 at 2.18 and 2 at 2.19 Å) [BiO₆ octahedron, angles 79 to 99°]", "Mn": "6 O (2 at 1.90 and 4 at 2.00 Å) [MnO₆ octahedron, angles 72 to 108°]", "Pt": "6 O (2 at 1.97 and 4 at 2.06 Å) [PtO₆ octahedron, angles 70 to 110°]", "O1": "1 Mn at 1.90 Å and 2 Bi at 2.18 Å", "O2": "1 Pt at 1.97 Å and 2 Bi at 2.16 Å", "O3": "1 Mn at 2.00 Å, 1 Pt at 2.06 Å and 1 Bi at 2.19 Å"}, "shortest_distances_of_other_pairs_Å": {"Bi–Bi": 3.27, "Mn–Pt": 3.3, "Bi–Mn": 3.73, "Bi–Pt": 3.74}, "lowest_mixture_of_other_formulas": [{"formula": "Bi3Mn3O11", "space_group": "Pn-3", "share_of_atoms": 0.472, "formation_energy_eV_per_atom": -1.685, "structure_is_by_analogy": true}, {"formula": "Bi3Pt3O11", "space_group": "Pn-3", "share_of_atoms": 0.472, "formation_energy_eV_per_atom": -0.992, "structure_is_from": "the Materials Project"}, {"formula": "O2", "space_group": "C2/m", "share_of_atoms": 0.056, "formation_energy_eV_per_atom": -0.028, "structure_is_from": "the Materials Project"}], "energy_above_that_mixture_meV_per_atom": 176}, "notes_on_the_results": {"notes": ["Through its 6 O, Bi shares edges with 2 Bi, and corners with 4 Mn and 4 Pt. Through its 6 O, Mn shares edges with 2 Pt, and corners with 8 Bi. Through its 6 O, Pt shares edges with 2 Mn, and corners with 8 Bi.", "The formation energy is relative to rhombohedral Bi, antiferromagnetic δ-Mn (lower in r²SCAN than its usual form), fcc Pt and O₂ molecules."]}, "run_times": {"relaxation_and_ground_state": ["The learned potential PET-OMat, first guess at the structure, which DFT may not use (12 atoms): 12 s on 4 vCPUs (Intel Xeon).", "r²SCAN single point, 7 runs (12 atoms): from 9 s (192 k-points, light settings) to 17 s (256 k-points, spin-polarised, light settings) on 4 vCPUs (AMD EPYC), summing to 92 s.", "r²SCAN single point, 9 runs (spin-polarised): from 7 s (24 atoms, 96 k-points, light settings) to 22 s (24 atoms, 288 k-points) on 16 vCPUs, summing to 2.0 min.", "r²SCAN relaxation, 2 runs (spin-polarised, 8 steps): 22 s (12 atoms, 256 k-points) and 28 s (24 atoms, 128 k-points) on 16 vCPUs (AMD EPYC).", "r²SCAN single point with band energies (24 atoms, 288 k-points, bands at 158 k-points, spin-polarised): 51 s on 16 vCPUs (AMD EPYC).", "r²SCAN single point with density of states (24 atoms, 54 k-points, 432-point k-mesh for the density of states, spin-polarised): 24 s on 16 vCPUs (AMD EPYC).", "r²SCAN+SOC single point with density of states (24 atoms, 54 k-points, 432-point k-mesh for the density of states): 62 s on 16 vCPUs (AMD EPYC).", "Together these used 89 vCPU-minutes."]}}